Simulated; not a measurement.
{"material": "amorphous SiO₂/largely crystalline HfO₂ with an oxide layer of Li, at 10.9×10¹⁴ cations/cm²", "family": "thinner and thicker dipole layers between amorphous silica and largely crystalline hafnia", "design": {"dopant": "Li", "codopant": null, "share": 50, "cations": 12}, "added_cations_1e14_per_cm2": {"Li": 10.88}, "method": "Learned potentials made this structure. NEP89 quenched the two films, and PET-MAD relaxed them, and then, with every mass set to 25 u, melted the middle of the stack at 5000 K, held it at 3200 K for 4.5 ps, cooled it to 1400 K in 9 ps and then to 100 K, and relaxed it. r²SCAN at 500 eV (PAW, Γ point, dipole correction) then relaxed it for up to 12 steps, towards 0.12 eV/Å. Atoms tagged 0 stayed where the potentials put them, and those tagged 2 moved as one body. The undoped stacks' and crystalline oxides' values were calculated beforehand in the DFT code, with the same PAW files. A threshold shift is the vacuum step of a blank, which is the same stack with a layer of HfO₂, less this stack's. The blank's layer has as many cations as this one. What HSE06 adds to the blank is taken from a blank with eight. No cell was tested for whether bonds still join the silica to the hafnia.", "check_against_measurements": "At this dose the method failed its check. With La, Al and Y, mean shifts from the blank were 0.37 V off, where predicting no shift gives 0.29, though the three came out in the measured order. From the stack with no layer, which wasn't the check's zero, they were 0.20 V off. The measured values were interpolated or scaled from other doses, and the other elements and quantities are unchecked at this one. No measured shift was compared for Li.", "limits": "There is no silicon channel, gate metal or fixed charge, and the layer was put at the interface by hand. The potentials have no explicit long-range electrostatics. PET-MAD's energies favour large dipoles more than r²SCAN's do, so it probably exaggerates differences between layers. The slab's free faces can set its gap. The melt's height is fixed by an assumed volume for each oxide, which the added thickness mostly repeats.", "note": "This is one small glass. Its step scatters from glass to glass by 0.6 to 1.2 V, depending on the layer, so only the mean of many is a prediction. A state's shares are as the DFT code divides it among the atoms, and another division would give other shares.", "zero_of_the_shifts": "The blank only adds HfO₂ to HfO₂, which should shift nothing, yet its vacuum step lies 0.41 ± 0.05 V from that of the stack with no layer, for an unknown cause. So the zero of these shifts is unsure by about that much, and those from the blank were mostly more negative than the measured ones.", "threshold_shift_of_all_cells_V": {"mean": -1.073, "standard_error": 0.085, "cells": 125, "mean_from_the_stack_with_no_layer": -0.671}, "r2SCAN": {"vacuum_step_hafnia_less_silica_eV": -0.687, "slab_gap_eV": 3.855, "highest_filled_state_shares": {"Si": 0.04, "O": 0.93, "Hf": 0.0, "Li": 0.02}, "lowest_empty_state_shares": {"Si": 0.0, "O": 0.4, "Hf": 0.6, "Li": 0.0}, "threshold_shift_V": -1.038, "largest_force_left_eV_per_angstrom": 0.107, "dopants": {"Li": {"effective_coordination_number": 2.87, "oxygen_bond_angstrom": 1.933, "share_of_its_oxygens_on_Si": 0.79, "share_of_its_oxygens_on_Hf": 0.46}}, "Si_O_Si_bridges": 39, "oxygens_on_one_Si": 18, "O_O_bonds": 0}, "structure_from_the_learned_potentials": {"cell_angstrom": [10.5, 10.5, 28.0], "elements": "Si Si O O O O Si Si O Si Si Si O O Si O O O O O Si Si Si O Si Si O O Si Si O Si O O O O O Si Si O O O O O O O O O O O Si O Si O O O Si O O O Si O O O O O O O O Si Si O O O O O O O O Hf Hf O Hf Hf O O Hf O O Hf Hf O O O Hf O O O O O O O Hf O O Hf Hf Hf Hf O O Hf Hf O O O Hf Hf O O O O O O Hf O O Hf Hf O O O O Hf O O Hf O O O Hf O Hf O Li Li Li Li O O O Li O Li Li Li O O Li Li Li Li", "tags": "010100010111011111010101011000001110111100011011101101011010000110011010122222112222222112211212121211111112222112212221112122121212211111221111111111111111111111", "positions_angstrom": [[0.085, 1.847, 6.298], [1.854, 6.903, 10.246], [5.733, 1.923, 8.961], [1.643, 0.387, 9.974], [9.48, 2.924, 5.667], [9.494, 8.159, 6.238], [8.336, 3.964, 6.294], [2.955, 1.041, 15.398], [6.788, 7.422, 6.008], [9.768, 5.957, 11.449], [4.153, 4.694, 10.986], [1.685, 7.941, 15.738], [6.843, 3.628, 5.719], [1.703, 4.934, 14.254], [6.875, 8.37, 9.172], [0.444, 6.097, 10.324], [7.462, 8.212, 10.682], [8.305, 1.518, 9.21], [8.656, 5.58, 6.19], [8.197, 9.157, 15.187], [0.212, 9.227, 6.589], [0.768, 9.58, 9.805], [4.4, 2.756, 8.566], [8.337, 5.503, 10.782], [8.275, 7.118, 6.67], [8.81, 8.791, 11.462], [9.755, 9.571, 10.436], [4.267, 8.167, 5.227], [3.259, 9.254, 5.977], [3.869, 7.798, 8.345], [1.657, 8.867, 5.866], [5.261, 3.991, 5.98], [7.394, 3.517, 12.32], [8.327, 9.668, 12.68], [2.914, 8.096, 16.914], [4.216, 2.88, 5.355], [1.536, 8.41, 10.768], [8.136, 10.397, 14.134], [6.861, 0.845, 9.529], [3.775, 3.48, 9.9], [1.594, 2.156, 5.749], [10.28, 0.24, 6.102], [2.362, 7.375, 8.773], [5.246, 7.991, 9.307], [3.883, 10.174, 15.264], [8.092, 7.309, 8.29], [5.738, 5.125, 10.767], [3.911, 2.302, 15.328], [7.101, 6.022, 13.025], [3.715, 9.208, 7.548], [7.059, 4.987, 11.793], [9.519, 7.446, 12.096], [5.203, 6.975, 5.906], [6.946, 9.888, 8.632], [8.313, 3.641, 7.874], [8.106, 0.818, 17.046], [0.166, 1.678, 13.918], [0.012, 2.103, 7.9], [3.066, 5.957, 10.768], [4.516, 6.73, 7.346], [3.172, 1.799, 6.026], [5.078, 5.465, 5.28], [3.427, 1.845, 7.637], [9.59, 5.672, 15.042], [9.945, 3.428, 10.023], [3.462, 0.288, 5.47], [4.916, 3.97, 7.592], [6.927, 0.909, 14.122], [3.966, 4.371, 12.529], [9.313, 2.744, 8.768], [0.124, 4.711, 14.198], [0.502, 9.185, 8.208], [0.166, 2.449, 19.074], [4.302, 4.252, 20.96], [1.826, 2.497, 22.718], [4.635, 6.002, 22.772], [9.884, 2.495, 22.773], [1.826, 5.999, 22.719], [5.194, 1.005, 17.723], [9.647, 5.834, 17.191], [3.192, 9.499, 21.245], [7.074, 9.5, 22.717], [5.78, 7.748, 22.347], [0.528, 4.244, 22.348], [4.302, 0.75, 20.961], [1.774, 7.75, 20.76], [0.527, 7.746, 22.346], [0.419, 5.976, 18.885], [0.089, 0.981, 17.064], [0.53, 0.745, 22.348], [8.443, 9.498, 21.245], [9.563, 0.64, 14.572], [8.305, 5.95, 19.104], [9.554, 0.746, 20.96], [3.537, 6.019, 13.72], [7.025, 7.745, 20.76], [2.611, 0.778, 17.021], [1.826, 9.497, 22.718], [8.782, 7.737, 17.243], [7.076, 6.001, 22.72], [4.488, 7.471, 12.923], [0.463, 9.32, 18.393], [6.929, 4.422, 18.633], [4.394, 5.658, 15.431], [5.951, 6.293, 18.18], [1.593, 7.638, 18.63], [1.494, 4.102, 18.684], [3.191, 6.001, 21.245], [5.777, 0.748, 22.348], [4.634, 9.498, 22.772], [7.072, 2.497, 22.717], [4.12, 9.806, 17.382], [9.585, 9.707, 16.643], [9.885, 5.996, 22.77], [1.774, 4.248, 20.762], [10.133, 4.912, 12.612], [8.441, 2.495, 21.246], [8.442, 5.996, 21.245], [4.632, 2.502, 22.773], [8.198, 9.553, 19.156], [2.749, 2.431, 19.156], [0.675, 9.168, 15.585], [9.552, 4.244, 20.961], [7.88, 2.495, 19.038], [3.192, 2.5, 21.245], [7.024, 0.748, 20.761], [0.139, 4.047, 17.141], [5.777, 4.25, 22.349], [9.358, 2.501, 17.501], [7.022, 4.25, 20.762], [5.241, 3.864, 17.87], [1.775, 0.75, 20.76], [9.553, 7.747, 20.958], [7.303, 7.761, 18.618], [3.0, 9.573, 19.086], [3.046, 6.077, 19.042], [6.902, 0.573, 18.588], [2.726, 4.192, 17.154], [4.303, 7.75, 20.958], [9.884, 9.496, 22.772], [1.399, 0.764, 18.659], [8.132, 4.256, 17.046], [4.21, 5.492, 17.373], [5.92, 9.115, 18.003], [5.568, 1.379, 15.229], [3.963, 2.506, 17.541], [0.771, 1.961, 10.686], [2.786, 3.779, 15.328], [6.415, 0.543, 10.998], [0.06, 1.796, 12.361], [2.319, 7.588, 14.336], [9.275, 3.057, 11.754], [1.642, 1.22, 14.479], [7.623, 4.441, 14.14], [8.503, 7.178, 14.13], [6.681, 1.701, 12.415], [10.236, 3.148, 14.59], [0.905, 6.858, 16.68], [6.128, 7.53, 12.272], [8.29, 5.335, 8.981], [3.719, 8.86, 13.836], [3.425, 0.254, 10.153]]}, "structure_after_r2SCAN": {"cell_angstrom": [10.5, 10.5, 28.0], "elements": "Si Si O O O O Si Si O Si Si Si O O Si O O O O O Si Si Si O Si Si O O Si Si O Si O O O O O Si Si O O O O O O O O O O O Si O Si O O O Si O O O Si O O O O O O O O Si Si O O O O O O O O Hf Hf O Hf Hf O O Hf O O Hf Hf O O O Hf O O O O O O O Hf O O Hf Hf Hf Hf O O Hf Hf O O O Hf Hf O O O O O O Hf O O Hf Hf O O O O Hf O O Hf O O O Hf O Hf O Li Li Li Li O O O Li O Li Li Li O O Li Li Li Li", "tags": "010100010111011111010101011000001110111100011011101101011010000110011010122222112222222112211212121211111112222112212221112122121212211111221111111111111111111111", "positions_angstrom": [[0.085, 1.847, 6.298], [1.782, 6.857, 10.211], [5.733, 1.923, 8.961], [1.526, 0.357, 10.062], [9.48, 2.924, 5.667], [9.494, 8.159, 6.238], [8.336, 3.964, 6.294], [2.618, 0.777, 15.402], [6.788, 7.422, 6.008], [9.69, 5.86, 11.428], [4.036, 4.634, 11.008], [1.334, 7.697, 15.747], [6.843, 3.628, 5.719], [1.473, 4.748, 14.333], [6.855, 8.361, 9.177], [0.358, 6.054, 10.289], [7.399, 8.131, 10.678], [8.3, 1.51, 9.192], [8.656, 5.58, 6.19], [7.923, 8.941, 15.15], [0.212, 9.227, 6.589], [0.696, 9.53, 9.828], [4.4, 2.756, 8.566], [8.232, 5.413, 10.8], [8.275, 7.118, 6.67], [8.738, 8.682, 11.472], [9.673, 9.461, 10.428], [4.267, 8.167, 5.227], [3.259, 9.254, 5.977], [3.869, 7.798, 8.345], [1.657, 8.867, 5.866], [5.261, 3.991, 5.98], [7.28, 3.478, 12.4], [8.214, 9.538, 12.684], [2.553, 7.83, 16.93], [4.216, 2.88, 5.355], [1.467, 8.35, 10.767], [7.869, 10.211, 14.126], [6.856, 0.836, 9.524], [3.732, 3.422, 9.898], [1.594, 2.156, 5.749], [10.28, 0.24, 6.102], [2.362, 7.375, 8.773], [5.233, 7.979, 9.306], [3.538, 9.905, 15.275], [8.092, 7.309, 8.29], [5.619, 5.071, 10.848], [3.581, 2.034, 15.329], [6.982, 5.998, 13.053], [3.715, 9.208, 7.548], [6.957, 4.94, 11.841], [9.453, 7.339, 12.096], [5.203, 6.975, 5.906], [6.94, 9.876, 8.637], [8.313, 3.641, 7.874], [7.746, 0.54, 17.064], [-0.132, 1.48, 13.905], [0.012, 2.103, 7.9], [2.969, 5.879, 10.719], [4.516, 6.73, 7.346], [3.172, 1.799, 6.026], [5.078, 5.465, 5.28], [3.427, 1.845, 7.637], [9.285, 5.424, 15.018], [9.916, 3.401, 10.054], [3.462, 0.288, 5.47], [4.916, 3.97, 7.592], [6.612, 0.662, 14.076], [3.746, 4.255, 12.524], [9.313, 2.744, 8.768], [-0.101, 4.532, 14.191], [0.502, 9.185, 8.208], [-0.192, 2.189, 19.087], [3.911, 3.98, 20.97], [1.435, 2.225, 22.728], [4.244, 5.73, 22.782], [9.494, 2.223, 22.782], [1.435, 5.728, 22.728], [4.83, 0.735, 17.737], [9.291, 5.568, 17.196], [2.801, 9.227, 21.255], [6.684, 9.229, 22.726], [5.389, 7.476, 22.356], [0.137, 3.972, 22.357], [3.911, 0.478, 20.971], [1.383, 7.478, 20.769], [0.136, 7.474, 22.356], [0.046, 5.718, 18.88], [-0.27, 0.701, 17.11], [0.14, 0.473, 22.358], [8.052, 9.226, 21.254], [9.232, 0.521, 14.608], [7.943, 5.681, 19.111], [9.164, 0.474, 20.97], [3.277, 5.838, 13.78], [6.634, 7.474, 20.769], [2.256, 0.518, 17.017], [1.435, 9.225, 22.728], [8.393, 7.46, 17.222], [6.685, 5.729, 22.729], [4.221, 7.289, 12.972], [0.091, 9.036, 18.426], [6.571, 4.149, 18.635], [4.132, 5.467, 15.484], [5.583, 6.014, 18.232], [1.229, 7.368, 18.636], [1.137, 3.842, 18.685], [2.8, 5.729, 21.255], [5.386, 0.476, 22.357], [4.243, 9.226, 22.782], [6.681, 2.225, 22.726], [3.769, 9.534, 17.38], [9.229, 9.432, 16.695], [9.494, 5.724, 22.78], [1.384, 3.976, 20.772], [10.043, 4.8, 12.585], [8.05, 2.223, 21.256], [8.051, 5.724, 21.254], [4.241, 2.23, 22.783], [7.83, 9.274, 19.162], [2.39, 2.161, 19.161], [0.326, 8.929, 15.625], [9.161, 3.972, 20.971], [7.517, 2.223, 19.048], [2.801, 2.229, 21.254], [6.633, 0.476, 20.77], [-0.222, 3.782, 17.153], [5.386, 3.978, 22.358], [9.008, 2.232, 17.526], [6.631, 3.978, 20.772], [4.878, 3.596, 17.897], [1.384, 0.479, 20.77], [9.162, 7.475, 20.968], [6.935, 7.485, 18.623], [2.638, 9.319, 19.088], [2.673, 5.803, 19.063], [6.536, 0.298, 18.592], [2.375, 3.937, 17.156], [3.912, 7.478, 20.968], [9.494, 9.224, 22.781], [1.053, 0.499, 18.67], [7.771, 3.993, 17.039], [3.86, 5.231, 17.41], [5.553, 8.841, 18.01], [5.255, 1.118, 15.22], [3.61, 2.239, 17.561], [0.585, 1.868, 10.755], [2.495, 3.524, 15.345], [6.398, 0.526, 10.988], [-0.246, 1.591, 12.346], [1.986, 7.37, 14.345], [9.101, 2.976, 11.752], [1.322, 0.957, 14.462], [7.538, 4.452, 14.236], [8.269, 7.094, 14.158], [6.56, 1.648, 12.446], [10.017, 2.972, 14.545], [0.542, 6.606, 16.676], [5.882, 7.427, 12.338], [8.198, 5.339, 8.982], [3.339, 8.658, 13.814], [3.31, 0.435, 10.29]]}, "run_times": ["melt and quench of 2 cells with the learned potential PET-MAD, 64 runs (162 atoms): 2,382 to 5,534 s each on 4 vCPUs (AMD EPYC, Intel Xeon).", "r²SCAN relaxation, 125 runs (162 atoms): 84 to 815 s each on 16 vCPUs (AMD EPYC, Intel Xeon).", "HSE06 single point, 4 runs (162 atoms): 413 to 590 s each on 16 vCPUs (AMD EPYC)."]}